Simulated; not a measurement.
{"formula": "YZr2N3", "space_group": "I4/mmm", "property": "orbital make-up of the electronic states", "method": {"name": "r²SCAN, with Löwdin's projections of the states", "program": "our DFT code", "known_error": "In our tests on 61 crystals, our DFT code and VASP agreed within 0.05 eV on a centre and 1 point on a share nine times in ten, but another choice of orbitals often changes a share by 10 to 60% of itself, and typically moves a centre by 0.1 eV, or by 0.3 for an early metal's d and 0.7 for a metal's p."}, "notes": ["Our DFT code projects the states on free atoms' orbitals, made orthogonal by Löwdin's method, and our own script averages over energy, so counts and shares are approximate.", "A shell's centre is the mean energy of the middle 80% of its filled states, over all its element's atoms, and its marks are the means around their 10% and 90% points. Its count includes its share of the bonds, so a formally empty shell has one too.", "What a shell has below the lowest energy that is counted, as in the 2s bands of N, O and F, is left out, so its count can be short.", "Energies are from the Fermi level, and states are counted down to −12 eV. A shell may have gaps between its marks, so its centre is a mean and needn't be a level. Weight in a distant band can pull a mark far out, and the centre too.", "Densities of states are of both spins, and are converged to about 5%, except beside narrow peaks and in dips. Those at the Fermi level are averaged over about 0.1 eV, so beside a steep edge they take in its tail.", "The rest of the states lies in shells that aren't named, such as most elements' outer s, or in no orbital, as between the atoms. Most metals' empty p shells aren't projected on, so their neighbours' counts and shares take in part of that weight.", "The d shell of Y is wide enough to take in part of the neighbours' states, so its weight in the filled states and at the Fermi level can be too high."], "values": {"filled_shells": {"Y 4d": {"electrons_per_atom": 1.6, "centre_eV": -4.11, "lower_mark_eV": -5.9, "upper_mark_eV": -1.3}, "Zr 4d": {"electrons_per_atom": 2.4, "centre_eV": -4.07, "lower_mark_eV": -6.2, "upper_mark_eV": -0.6}, "N 2p": {"electrons_per_atom": 4.1, "centre_eV": -4.67, "lower_mark_eV": -6.1, "upper_mark_eV": -3.2}}, "states_at_the_fermi_level_per_eV_per_atom": 0.25, "mean_states_per_eV_per_atom_in_ranges_from_the_fermi_level": {"−1.5 to 0 eV": 0.18, "−0.3 to 0 eV": 0.24, "0 to 0.3 eV": 0.27, "0 to 1.5 eV": 0.36}, "shares_at_the_fermi_level_percent": {"Zr 4d": 67, "N 2p": 19, "Y 4d": 11, "the rest": 3}, "states_at_the_fermi_level_per_eV_per_atom_of_its_element": {"Y 4d": 0.16, "Zr 4d": 0.51, "N 2p": 0.095}}, "structure": {"cell": {"a": 3.313, "c": 13.997}, "sites": [["Y", "2a", 0, 0, 0], ["Zr", "4e", 0, 0, 0.332], ["N", "2b", 0, 0, 0.5], ["N", "4e", 0, 0, 0.1712]], "relaxed_in": "r²SCAN", "starting_structure": "a calculated one from the Alexandria database"}, "ground_state": {"method": "r²SCAN", "program": "our DFT code", "energy_above_hull_meV_per_atom": 46, "magnetic_order": "none"}, "notes_on_the_results": {"notes": ["Within 1.5 eV of the Fermi level the density of states, per eV and atom and averaged over about 0.1 eV, is highest (0.44) at +1.25 eV. Within 1.5 eV of the Fermi level it is lowest (0.10) at the lower end of that range."]}, "run_times": {"this_property": ["Our DFT code, r²SCAN single point with density of states (6 atoms, 11×11×11 k-mesh, 20×20×20 k-mesh for the density of states): 12 s on 16 vCPUs (Intel Xeon)."]}}